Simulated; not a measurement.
{"series": "Selective deposition: each inhibitor on hydroxylated rutile SnO₂(110), with 4.7 terminal OH and 4.7 bridging OH per nm²", "what_changes": "the inhibitor", "about": "These values are gathered from the members' own records, and the series may have further members that aren't given here. A pair of members is compared in the methods that have both. The methods disagree on it if two put it in opposite orders, each by more than any stated margin, and it's otherwise too close to tell if one is within that margin. Signs are counted likewise. A percentage is null where the mean size is within the margin. Agreement between methods doesn't show that they're right.", "quantities": [{"quantity": "the whole molecule's adsorption energy, in eV", "methods_and_checks": ["Plane-wave PAW DFT on slabs in the DFT code. Learned potentials proposed the structures, r²SCAN+rVV10 converged them, and any other method is a single point on those. Energies have no zero-point terms. The fastest of the searched reactions is taken for each member, by transition-state theory at 250 °C and 10 Pa, so its sort can change along the series. No rate can exceed the gas's collisions with a site. A star marks what is bound to the surface, and an amorphous face is one small patch, whose sites may not be typical. A product can fall back until its by-product leaves, or until a further step uses it up, which is assumed to take a second. An H atom that splits off an arriving molecule on a metal is assumed not to return. This method's transition states missed our check against measurements: r²SCAN+rVV10 put 18 of 19, mostly of small molecules on silicon and metals, lower against the gas than experiments do, and was off by 0.38 eV on average (76% of their mean size, or 3.7 decades in a rate at 250 °C), and rev-vdW-DF2 by 0.30 eV (59%). A second check judged r²SCAN+rVV10's mean errors by pass marks that we fixed beforehand. Its measurements are mostly of small molecules, and its desorptions mostly of weakly bound ones, near 200 K. The 55 free-energy barriers to desorption from metals were 22% off, mostly too high, which passes, but is no better than guessing one value for all (rev-vdW-DF2 was 30% off, mostly too low, and misses). Without Au and Ag r²SCAN+rVV10's error is 32%, which would miss. The 31 on bare oxides and graphite were 18% off, which passes (rev-vdW-DF2 was 29% off, and misses). The 20 prefactors of desorption were 1.5 decades off, mostly too high, which only just passes, but is no better than guessing one value for all. The 16 free-energy barriers to a first reaction on metals were 26% off, mostly too low, which misses (rev-vdW-DF2 was 26% off, mostly too low, and misses). The 14 free-energy barriers to a layer's decomposition on metals were 51% off, mostly too high, which misses, and is no better than guessing one value for all (rev-vdW-DF2 was 50% off, and misses). The worst was four times too high, in a perfect layer that left its fragments no free site, and 3 more layers gave no value. The 10 chances that a precursor reacts at a collision were 4.2 decades off, too high in 8, which misses, and is no better than guessing one value for all (rev-vdW-DF2 was 4.0 decades off, too high in 8, and misses). About half of those references are our estimates from the dose that saturates a face, whereas the calculation is for its best site. The 12 chances that H₂ or CH₄ reacts at a collision with a metal were 1.6 decades off, too high in 12, which passes (rev-vdW-DF2 was 1.0 decades off, too high in 10, and passes). The 43 full layers' densities were 27% off, which misses. On metals the outcome was right for 42 of 43 molecules that react on heating, and 18 of 27 that leave whole, which misses. Another 5 of its slowest cases hadn't ended. No rate was checked for a precursor of Mo, Ru or Hf, on a native oxide, or for any precursor on a layer. These are calculated steps on ideal slabs, and no forecast of whether or where a film grows, even where the methods agree. A rule that we built on such steps called 22 of 50 published cases of selective deposition rightly (44%), where always saying “no selectivity” gets 25."], "members": [{"member": "BuSH [butanethiol]", "r²SCAN+rVV10": -0.67, "rev-vdW-DF2": -0.6, "optB88-vdW": -0.8, "HSE06-D3(BJ)": -0.71}, {"member": "SiMe₃(NMe₂) [(dimethylamino)trimethylsilane]", "r²SCAN+rVV10": -0.79, "rev-vdW-DF2": -0.72, "optB88-vdW": -0.92, "HSE06-D3(BJ)": -0.82}], "agreement": {"margin": 0.03, "all methods": {"on_each_member's_sign": {"agree": 2, "disagree": 0}, "on_each_pair's_order": {"agree": 1, "disagree": 0}}, "rev-vdW-DF2 against r²SCAN+rVV10": {"on_each_member's_sign": {"agree": 2, "disagree": 0}, "on_each_pair's_order": {"agree": 1, "disagree": 0}, "mean_difference": 0.07, "mean_absolute_difference_as_percent_of_the_mean_size": 9.6, "mean_absolute_difference_in_changes_between_members_as_percent_of_their_mean_size": 0.0}, "optB88-vdW against r²SCAN+rVV10": {"on_each_member's_sign": {"agree": 2, "disagree": 0}, "on_each_pair's_order": {"agree": 1, "disagree": 0}, "mean_difference": -0.13, "mean_absolute_difference_as_percent_of_the_mean_size": 17.8, "mean_absolute_difference_in_changes_between_members_as_percent_of_their_mean_size": 0.0}, "HSE06-D3(BJ) against r²SCAN+rVV10": {"on_each_member's_sign": {"agree": 2, "disagree": 0}, "on_each_pair's_order": {"agree": 1, "disagree": 0}, "mean_difference": -0.035, "mean_absolute_difference_as_percent_of_the_mean_size": 4.8, "mean_absolute_difference_in_changes_between_members_as_percent_of_their_mean_size": 8.3}}}, {"quantity": "the energy of the fastest reaction's top, from the reactants, in eV", "methods_and_checks": ["Plane-wave PAW DFT on slabs in the DFT code. Learned potentials proposed the structures, r²SCAN+rVV10 converged them, and any other method is a single point on those. Energies have no zero-point terms. The fastest of the searched reactions is taken for each member, by transition-state theory at 250 °C and 10 Pa, so its sort can change along the series. No rate can exceed the gas's collisions with a site. A star marks what is bound to the surface, and an amorphous face is one small patch, whose sites may not be typical. A product can fall back until its by-product leaves, or until a further step uses it up, which is assumed to take a second. An H atom that splits off an arriving molecule on a metal is assumed not to return. This method's transition states missed our check against measurements: r²SCAN+rVV10 put 18 of 19, mostly of small molecules on silicon and metals, lower against the gas than experiments do, and was off by 0.38 eV on average (76% of their mean size, or 3.7 decades in a rate at 250 °C), and rev-vdW-DF2 by 0.30 eV (59%). A second check judged r²SCAN+rVV10's mean errors by pass marks that we fixed beforehand. Its measurements are mostly of small molecules, and its desorptions mostly of weakly bound ones, near 200 K. The 55 free-energy barriers to desorption from metals were 22% off, mostly too high, which passes, but is no better than guessing one value for all (rev-vdW-DF2 was 30% off, mostly too low, and misses). Without Au and Ag r²SCAN+rVV10's error is 32%, which would miss. The 31 on bare oxides and graphite were 18% off, which passes (rev-vdW-DF2 was 29% off, and misses). The 20 prefactors of desorption were 1.5 decades off, mostly too high, which only just passes, but is no better than guessing one value for all. The 16 free-energy barriers to a first reaction on metals were 26% off, mostly too low, which misses (rev-vdW-DF2 was 26% off, mostly too low, and misses). The 14 free-energy barriers to a layer's decomposition on metals were 51% off, mostly too high, which misses, and is no better than guessing one value for all (rev-vdW-DF2 was 50% off, and misses). The worst was four times too high, in a perfect layer that left its fragments no free site, and 3 more layers gave no value. The 10 chances that a precursor reacts at a collision were 4.2 decades off, too high in 8, which misses, and is no better than guessing one value for all (rev-vdW-DF2 was 4.0 decades off, too high in 8, and misses). About half of those references are our estimates from the dose that saturates a face, whereas the calculation is for its best site. The 12 chances that H₂ or CH₄ reacts at a collision with a metal were 1.6 decades off, too high in 12, which passes (rev-vdW-DF2 was 1.0 decades off, too high in 10, and passes). The 43 full layers' densities were 27% off, which misses. On metals the outcome was right for 42 of 43 molecules that react on heating, and 18 of 27 that leave whole, which misses. Another 5 of its slowest cases hadn't ended. No rate was checked for a precursor of Mo, Ru or Hf, on a native oxide, or for any precursor on a layer. These are calculated steps on ideal slabs, and no forecast of whether or where a film grows, even where the methods agree. A rule that we built on such steps called 22 of 50 published cases of selective deposition rightly (44%), where always saying “no selectivity” gets 25."], "members": [{"member": "BuSH [butanethiol]", "note": "OH* + BuSH → SBu* + H₂O.", "r²SCAN+rVV10": 0.54, "rev-vdW-DF2": 0.5, "optB88-vdW": 0.34, "HSE06-D3(BJ)": 0.53}, {"member": "SiMe₃(NMe₂) [(dimethylamino)trimethylsilane]", "note": "O–H* + SiMe₃(NMe₂) → O–SiMe₃* + HNMe₂. Another proposed path, which might be lower, came to nothing in DFT. Another reaction is quicker, but mostly turns back (SiMe₃(NMe₂) → SiC₅H₁₅N(H)*, with what it took from the face in brackets).", "r²SCAN+rVV10": -0.07, "rev-vdW-DF2": 0.06, "optB88-vdW": -0.2, "HSE06-D3(BJ)": -0.1}], "agreement": {"margin": 0.03, "all methods": {"on_each_member's_sign": {"agree": 1, "disagree": 1}, "on_each_pair's_order": {"agree": 1, "disagree": 0}}, "rev-vdW-DF2 against r²SCAN+rVV10": {"on_each_member's_sign": {"agree": 1, "disagree": 1}, "on_each_pair's_order": {"agree": 1, "disagree": 0}, "mean_difference": 0.045, "mean_absolute_difference_as_percent_of_the_mean_size": 27.9, "mean_absolute_difference_in_changes_between_members_as_percent_of_their_mean_size": 27.9}, "optB88-vdW against r²SCAN+rVV10": {"on_each_member's_sign": {"agree": 2, "disagree": 0}, "on_each_pair's_order": {"agree": 1, "disagree": 0}, "mean_difference": -0.165, "mean_absolute_difference_as_percent_of_the_mean_size": 54.1, "mean_absolute_difference_in_changes_between_members_as_percent_of_their_mean_size": 11.5}, "HSE06-D3(BJ) against r²SCAN+rVV10": {"on_each_member's_sign": {"agree": 2, "disagree": 0}, "on_each_pair's_order": {"agree": 1, "disagree": 0}, "mean_difference": -0.02, "mean_absolute_difference_as_percent_of_the_mean_size": 6.6, "mean_absolute_difference_in_changes_between_members_as_percent_of_their_mean_size": 3.3}}}, {"quantity": "the fastest reaction's barrier from the bound molecule, in eV", "methods_and_checks": ["Plane-wave PAW DFT on slabs in the DFT code. Learned potentials proposed the structures, r²SCAN+rVV10 converged them, and any other method is a single point on those. Energies have no zero-point terms. The fastest of the searched reactions is taken for each member, by transition-state theory at 250 °C and 10 Pa, so its sort can change along the series. No rate can exceed the gas's collisions with a site. A star marks what is bound to the surface, and an amorphous face is one small patch, whose sites may not be typical. A product can fall back until its by-product leaves, or until a further step uses it up, which is assumed to take a second. An H atom that splits off an arriving molecule on a metal is assumed not to return. This method's transition states missed our check against measurements: r²SCAN+rVV10 put 18 of 19, mostly of small molecules on silicon and metals, lower against the gas than experiments do, and was off by 0.38 eV on average (76% of their mean size, or 3.7 decades in a rate at 250 °C), and rev-vdW-DF2 by 0.30 eV (59%). A second check judged r²SCAN+rVV10's mean errors by pass marks that we fixed beforehand. Its measurements are mostly of small molecules, and its desorptions mostly of weakly bound ones, near 200 K. The 55 free-energy barriers to desorption from metals were 22% off, mostly too high, which passes, but is no better than guessing one value for all (rev-vdW-DF2 was 30% off, mostly too low, and misses). Without Au and Ag r²SCAN+rVV10's error is 32%, which would miss. The 31 on bare oxides and graphite were 18% off, which passes (rev-vdW-DF2 was 29% off, and misses). The 20 prefactors of desorption were 1.5 decades off, mostly too high, which only just passes, but is no better than guessing one value for all. The 16 free-energy barriers to a first reaction on metals were 26% off, mostly too low, which misses (rev-vdW-DF2 was 26% off, mostly too low, and misses). The 14 free-energy barriers to a layer's decomposition on metals were 51% off, mostly too high, which misses, and is no better than guessing one value for all (rev-vdW-DF2 was 50% off, and misses). The worst was four times too high, in a perfect layer that left its fragments no free site, and 3 more layers gave no value. The 10 chances that a precursor reacts at a collision were 4.2 decades off, too high in 8, which misses, and is no better than guessing one value for all (rev-vdW-DF2 was 4.0 decades off, too high in 8, and misses). About half of those references are our estimates from the dose that saturates a face, whereas the calculation is for its best site. The 12 chances that H₂ or CH₄ reacts at a collision with a metal were 1.6 decades off, too high in 12, which passes (rev-vdW-DF2 was 1.0 decades off, too high in 10, and passes). The 43 full layers' densities were 27% off, which misses. On metals the outcome was right for 42 of 43 molecules that react on heating, and 18 of 27 that leave whole, which misses. Another 5 of its slowest cases hadn't ended. No rate was checked for a precursor of Mo, Ru or Hf, on a native oxide, or for any precursor on a layer. These are calculated steps on ideal slabs, and no forecast of whether or where a film grows, even where the methods agree. A rule that we built on such steps called 22 of 50 published cases of selective deposition rightly (44%), where always saying “no selectivity” gets 25."], "members": [{"member": "BuSH [butanethiol]", "note": "OH* + BuSH → SBu* + H₂O.", "r²SCAN+rVV10": 1.21, "rev-vdW-DF2": 1.1, "optB88-vdW": 1.14, "HSE06-D3(BJ)": 1.25}, {"member": "SiMe₃(NMe₂) [(dimethylamino)trimethylsilane]", "note": "O–H* + SiMe₃(NMe₂) → O–SiMe₃* + HNMe₂. Another proposed path, which might be lower, came to nothing in DFT. Another reaction is quicker, but mostly turns back (SiMe₃(NMe₂) → SiC₅H₁₅N(H)*, with what it took from the face in brackets).", "r²SCAN+rVV10": 0.72, "rev-vdW-DF2": 0.77, "optB88-vdW": 0.72, "HSE06-D3(BJ)": 0.73}], "agreement": {"margin": 0.03, "all methods": {"on_each_member's_sign": {"agree": 2, "disagree": 0}, "on_each_pair's_order": {"agree": 1, "disagree": 0}}, "rev-vdW-DF2 against r²SCAN+rVV10": {"on_each_member's_sign": {"agree": 2, "disagree": 0}, "on_each_pair's_order": {"agree": 1, "disagree": 0}, "mean_difference": -0.03, "mean_absolute_difference_as_percent_of_the_mean_size": 8.3, "mean_absolute_difference_in_changes_between_members_as_percent_of_their_mean_size": 32.7}, "optB88-vdW against r²SCAN+rVV10": {"on_each_member's_sign": {"agree": 2, "disagree": 0}, "on_each_pair's_order": {"agree": 1, "disagree": 0}, "mean_difference": -0.035, "mean_absolute_difference_as_percent_of_the_mean_size": 3.6, "mean_absolute_difference_in_changes_between_members_as_percent_of_their_mean_size": 14.3}, "HSE06-D3(BJ) against r²SCAN+rVV10": {"on_each_member's_sign": {"agree": 2, "disagree": 0}, "on_each_pair's_order": {"agree": 1, "disagree": 0}, "mean_difference": 0.025, "mean_absolute_difference_as_percent_of_the_mean_size": 2.6, "mean_absolute_difference_in_changes_between_members_as_percent_of_their_mean_size": 6.1}}}, {"quantity": "the fastest reaction's effective free-energy barrier G at 250 °C and 10 Pa, in eV, such that its rate for a site is (kT/h) exp(−G/kT)", "methods_and_checks": ["Plane-wave PAW DFT on slabs in the DFT code. Learned potentials proposed the structures, r²SCAN+rVV10 converged them, and any other method is a single point on those. Energies have no zero-point terms. The fastest of the searched reactions is taken for each member, by transition-state theory at 250 °C and 10 Pa, so its sort can change along the series. No rate can exceed the gas's collisions with a site. A star marks what is bound to the surface, and an amorphous face is one small patch, whose sites may not be typical. A product can fall back until its by-product leaves, or until a further step uses it up, which is assumed to take a second. An H atom that splits off an arriving molecule on a metal is assumed not to return. This method's transition states missed our check against measurements: r²SCAN+rVV10 put 18 of 19, mostly of small molecules on silicon and metals, lower against the gas than experiments do, and was off by 0.38 eV on average (76% of their mean size, or 3.7 decades in a rate at 250 °C), and rev-vdW-DF2 by 0.30 eV (59%). A second check judged r²SCAN+rVV10's mean errors by pass marks that we fixed beforehand. Its measurements are mostly of small molecules, and its desorptions mostly of weakly bound ones, near 200 K. The 55 free-energy barriers to desorption from metals were 22% off, mostly too high, which passes, but is no better than guessing one value for all (rev-vdW-DF2 was 30% off, mostly too low, and misses). Without Au and Ag r²SCAN+rVV10's error is 32%, which would miss. The 31 on bare oxides and graphite were 18% off, which passes (rev-vdW-DF2 was 29% off, and misses). The 20 prefactors of desorption were 1.5 decades off, mostly too high, which only just passes, but is no better than guessing one value for all. The 16 free-energy barriers to a first reaction on metals were 26% off, mostly too low, which misses (rev-vdW-DF2 was 26% off, mostly too low, and misses). The 14 free-energy barriers to a layer's decomposition on metals were 51% off, mostly too high, which misses, and is no better than guessing one value for all (rev-vdW-DF2 was 50% off, and misses). The worst was four times too high, in a perfect layer that left its fragments no free site, and 3 more layers gave no value. The 10 chances that a precursor reacts at a collision were 4.2 decades off, too high in 8, which misses, and is no better than guessing one value for all (rev-vdW-DF2 was 4.0 decades off, too high in 8, and misses). About half of those references are our estimates from the dose that saturates a face, whereas the calculation is for its best site. The 12 chances that H₂ or CH₄ reacts at a collision with a metal were 1.6 decades off, too high in 12, which passes (rev-vdW-DF2 was 1.0 decades off, too high in 10, and passes). The 43 full layers' densities were 27% off, which misses. On metals the outcome was right for 42 of 43 molecules that react on heating, and 18 of 27 that leave whole, which misses. Another 5 of its slowest cases hadn't ended. No rate was checked for a precursor of Mo, Ru or Hf, on a native oxide, or for any precursor on a layer. These are calculated steps on ideal slabs, and no forecast of whether or where a film grows, even where the methods agree. A rule that we built on such steps called 22 of 50 published cases of selective deposition rightly (44%), where always saying “no selectivity” gets 25."], "members": [{"member": "BuSH [butanethiol]", "note": "OH* + BuSH → SBu* + H₂O. In r²SCAN+rVV10 that rate is 10^-7.9 s⁻¹.", "r²SCAN+rVV10": 2.17, "rev-vdW-DF2": 2.12, "optB88-vdW": 1.97, "HSE06-D3(BJ)": 2.16}, {"member": "SiMe₃(NMe₂) [(dimethylamino)trimethylsilane]", "note": "O–H* + SiMe₃(NMe₂) → O–SiMe₃* + HNMe₂. Another proposed path, which might be lower, came to nothing in DFT. Another reaction is quicker, but mostly turns back (SiMe₃(NMe₂) → SiC₅H₁₅N(H)*, with what it took from the face in brackets). In r²SCAN+rVV10 that rate is 10^-3.2 s⁻¹.", "r²SCAN+rVV10": 1.69, "rev-vdW-DF2": 1.81, "optB88-vdW": 1.55, "HSE06-D3(BJ)": 1.66}], "agreement": {"margin": 0.05, "all methods": {"on_each_member's_sign": {"agree": 2, "disagree": 0}, "on_each_pair's_order": {"agree": 1, "disagree": 0}}, "rev-vdW-DF2 against r²SCAN+rVV10": {"on_each_member's_sign": {"agree": 2, "disagree": 0}, "on_each_pair's_order": {"agree": 1, "disagree": 0}, "mean_difference": 0.035, "mean_absolute_difference_as_percent_of_the_mean_size": 4.4, "mean_absolute_difference_in_changes_between_members_as_percent_of_their_mean_size": 35.4}, "optB88-vdW against r²SCAN+rVV10": {"on_each_member's_sign": {"agree": 2, "disagree": 0}, "on_each_pair's_order": {"agree": 1, "disagree": 0}, "mean_difference": -0.17, "mean_absolute_difference_as_percent_of_the_mean_size": 8.8, "mean_absolute_difference_in_changes_between_members_as_percent_of_their_mean_size": 12.5}, "HSE06-D3(BJ) against r²SCAN+rVV10": {"on_each_member's_sign": {"agree": 2, "disagree": 0}, "on_each_pair's_order": {"agree": 1, "disagree": 0}, "mean_difference": -0.02, "mean_absolute_difference_as_percent_of_the_mean_size": 1.0, "mean_absolute_difference_in_changes_between_members_as_percent_of_their_mean_size": 4.2}}}]}